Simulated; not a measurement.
{"formula": "Cu2CdGeSe4", "space_group": "I-42m", "property": "point defect", "of": {"defect": "Se vacancy"}, "method": {"name": "r²SCAN supercell at one k-point, searched from several starting structures in PBEsol, corrected for its size, and set against HSE06's band edges", "program": "VASP 6.6.1, with our DFT code for the band edges and the permittivity, and pydefect 0.10.1 for the correction", "known_error": "Seven anion vacancies' levels were 0.6 eV from measured ones on average; formation energies were 0.5 eV off for Schottky and Frenkel pairs, nearly all in halides, and a like calculation of neutral oxygen vacancies was 0.8 eV off."}, "notes": ["The remaining notes are on the crystal's structure and ground state.", "r²SCAN puts Cu's and Ag's filled d levels too high, so such a compound's gap is typically 0.6 to 1.1 eV too narrow, and can close."], "caution": "Some of these results are doubtful; see the notes after them.", "values": {"host_band_gap_eV": 0.85, "stable_charges": [0], "further_charges_may_be_stable": true, "transition_levels": [], "formation_energy_with_fermi_level_at_valence_band_top_eV": {"0": 1.62}, "formation_energy_with_fermi_level_in_mid_gap_eV": 1.62, "growth_for_these_energies": {"favours_the_defect": "most", "chemical_potentials_from_elements_at_0_K_eV": {"Se": -0.48}, "in_equilibrium_with": ["elemental Ge", "solid GeSe₂ from the Materials Project"]}}, "structure": {"cell": {"a": 5.773, "c": 11.081}, "sites": [["Cu", "4d", 0, 0.5, 0.25], ["Cd", "2a", 0, 0, 0], ["Ge", "2b", 0, 0, 0.5], ["Se", "8i", 0.2307, 0.2307, 0.3648]], "relaxed_in": "r²SCAN", "starting_structure": "a calculated one from the Materials Project"}, "ground_state": {"method": "r²SCAN", "program": "our DFT code", "energy_above_hull_meV_per_atom": 3, "magnetic_order": "none"}, "notes_on_the_results": {"notes": ["Charges from +2 to 0 were calculated, in a supercell of 48 atoms whose images lie 10.7 Å apart. There, at one mean-value k-point, away from Γ, VASP relaxed six defect structures with PBEsol, and then, with r²SCAN, the best at each charge that the defect held. A relaxation stops, often at its first step in the second functional, once it is predicted to gain under 4 meV more in the first or 8 meV in the second, and that gain is counted. One that runs out of steps may have up to 50 meV left. The size correction (after Kumagai and Oba) uses a static permittivity of 13.2 to 13.5 by axis, from our DFT code's perturbation theory with r²SCAN. That functional gives this crystal a direct gap of only 0.16 eV, so the permittivity is a rough one, from a coarse k-mesh that avoids the points of high symmetry.", "Aligned by the mean electrostatic potential, HSE06's valence-band top lies 0.52 eV below r²SCAN's, and its conduction-band bottom 0.16 eV above r²SCAN's, whose gap is 0.16 eV with the supercell's settings. Unless it is said below, a deep level stays put while those edges move, so its depth changes by that edge's shift.", "The defect is neutral at every Fermi level, with no level in the gap.", "At a charge of 0, its 2 nearest Cu (at first 2.41 Å away) move about 0.6 Å outwards, its nearest Ge (at first 2.41 Å away) moves about 0.45 Å inwards, and its nearest Cd (at first 2.66 Å away) moves about 0.5 Å outwards.", "These energies put the crystal 3 meV per atom above its competing phases of other formulas, which is within the functional's error, so it is taken as level with them, which narrows the chemical potentials' range or fixes them.", "No run was made at a negative charge, since the search stops where PBEsol shows no level of the defect's own for more electrons, so such a state isn't ruled out.", "The remaining notes are on the crystal's structure and ground state.", "An estimate puts this formula's other structure higher. It rests on a stored DFT result in our DFT code's r²SCAN+rVV10, shifted by a fit to the scale of our DFT code's r²SCAN. Only the shift depends on a structure that a learned potential relaxed."]}, "run_times": {"this_property": ["Our DFT code, r²SCAN single point (8 atoms, 75 k-points): 8 s on 4 vCPUs (AMD EPYC).", "Our DFT code, HSE06 single point with band energies, 2 runs (8 atoms, 75 k-points): 41 s (bands at 1 k-point) and 57 s (bands at 3 k-points) on 16 vCPUs (AMD EPYC).", "Our DFT code, HSE06 single point (8 atoms, 75 k-points): 34 s on 16 vCPUs (AMD EPYC).", "Our DFT code, r²SCAN single point with band energies (8 atoms, 5×5×5 k-mesh, bands at 4 k-points): 15 s on 4 vCPUs (AMD EPYC).", "Our DFT code, r²SCAN DFPT permittivity and Born charges with their ground state (8 atoms, 75 k-points): 18 min on 4 vCPUs (AMD EPYC).", "Our DFT code, r²SCAN DFPT Γ-point phonons with their ground state (8 atoms, 75 k-points): 13 min on 16 vCPUs (AMD EPYC).", "pydefect, finite-size charge corrections, 3 runs: 2 s each on 4 vCPUs (AMD EPYC), summing to 6 s.", "Its runs, timed or not, include those on the perfect crystal, and any on an element, but not those behind its hull of competing phases."]}}